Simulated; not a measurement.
{"formula": "Tl2Ba2CuO6", "space_group": "Cmce", "property": "magnetic ordering temperature, exchange couplings and magnons", "method": {"name": "r²SCAN linear response, with a classical Monte Carlo", "program": "The DFT code and UppASD 6.0.2", "known_error": "On insulators it came within a fifth of the measured ordering temperature for 10 of 16 in our first test, but within a quarter for only 3 of 11 in a second, where it gave 0.5 to 5 times the measured one."}, "notes": ["These values belong to the calculated collinear order, which may well not be the real one, and another order would have others.", "The spins are turned slightly, with all the electrons free to relax, and the energy is mapped on E = −Σ J e·e over pairs of unit vectors, so a positive J favours parallel spins.", "The response is on a k-mesh of 324 points, with 232 empty bands and a smearing of 0.1 eV.", "The response leaves out the U with which the crystal was relaxed.", "The Curie–Weiss temperature is much rougher than an ordering temperature, and can have the wrong sign where couplings compete.", "The values leave out spin–orbit coupling.", "The remaining notes are on the crystal's structure and ground state.", "In our tests on ten oxides and oxychlorides of divalent Cu, the gap in r²SCAN with a U missed measured ones by 0.4 eV on average, and was from 1.0 too narrow to 0.4 too wide.", "r²SCAN+U can choose the wrong magnetic order, or give one to a crystal that really has none.", "Where Cu is beyond divalent, the gap and the moments can be false: r²SCAN with a U gave both to LaCuO₃, whose films are paramagnetic metals (Wang et al., arXiv:2504.07369, 2025)."], "caution": "Some of these results are doubtful; see the notes after them.", "structure": {"cell": {"a": 5.471, "b": 23.543, "c": 5.518}, "sites": [["Tl", "8f", 0, 0.2021, 0.0134], ["Ba", "8f", 0, 0.0802, 0.5008], ["Cu", "4a", 0, 0, 0], ["O", "8e", 0.25, 0, 0.25], ["O", "8f", 0, 0.1176, 0.0018], ["O", "8f", 0, 0.212, 0.46]], "relaxed_in": "r²SCAN+U (U = 3 eV on Cu)", "starting_structure": "a measured one from the Crystallography Open Database"}, "values": {"neel_temperature_K": null}, "ground_state": {"method": "r²SCAN+U", "program": "dft", "energy_above_hull_meV_per_atom": 0, "magnetic_order": "antiferromagnetic"}, "notes_on_the_results": {"notes": ["Since this calculation closes the gap, none of the figures below is given as a value.", "In this calculation it is a metal, although the ground state has a gap, so what follows are a metal's couplings and may be far from the insulator's. Its spins are Cu 0.56 μB, with what they induce around them.", "The chief couplings in meV, each with the first atom's number of such neighbours and how their spins lie: Cu–Cu −18.4 (4 at 3.89 Å, opposed), +9.2 (2 at 5.47 Å, parallel), +7.5 (2 at 5.52 Å, parallel), −6.6 (4 at 7.77 Å, parallel), −1.7 (4 at 8.66 Å, opposed), −1.8 (4 at 8.72 Å, opposed). They are chosen by strength, number and nearness, and the strongest left out is Cu–Cu +2.8 (2 at 10.94 Å, parallel).", "All of one atom's couplings add up to: Cu +97.4 meV. In such a sum each counts as positive where it favours this order. The model fades them out between 7 and 14 Å, and each sum is of the faded ones, though the chief couplings are given whole. In the model, parallel spins lie 86 meV per spin above this order, with the structure held.", "In the model this order is stable against every small turn, so no spiral, canting or other order lies lower.", "In a classical Monte Carlo (UppASD) it orders at 183 K, against 377 K in mean field. In one direction its order has next to no stiffness, since its layers or chains are hardly coupled or since couplings cancel, and a lone layer or chain of such spins never quite orders. So the Monte Carlo's figure is only an estimate: the temperature at which the order spreads across the finite sample that was simulated, or across one of its layers. Whether and where the real crystal orders would depend on its anisotropy and on quantum fluctuations, which are left out. In at least one direction its spins are joined only by pairs over 10.5 Å apart, whose couplings the model mostly or wholly fades out, so the metal's own may be stronger. The Curie–Weiss temperature is −285 K.", "Magnons, by UppASD's linear spin-wave theory without anisotropy: their band is 538 meV wide, and long waves travel at 160 km/s in the fastest direction. The long waves' speed in the slowest direction couldn't be settled. The higher magnons would be broadened by the electrons' spin flips. The model holds these small moments at a fixed size, so its magnons may be far off."]}, "run_times": {"this_property": ["r²SCAN single point (22 atoms, 48 k-points, spin-polarised, light settings): 16 s on 16 vCPUs (AMD EPYC).", "r²SCAN single point with exchange couplings (22 atoms, 324 k-points, spin-polarised): 23 min on 32 vCPUs (AMD EPYC).", "UppASD, classical Heisenberg Monte Carlo temperature scan with the model's ground state and spin waves (2 spins and 64 couplings per cell, supercells of some thousands of spins): 57 s on 16 vCPUs (AMD EPYC).", "Together these used 12 vCPU-hours."]}}